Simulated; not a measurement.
{"formula": "Cu2CdSnS4", "space_group": "I-42m", "property": "spin–orbit splittings at the band edges", "method": {"name": "r²SCAN with spin–orbit coupling", "program": "dft", "known_error": "In our tests on 11 semiconductors with no atom heavier than tellurium, r²SCAN's split-off energies were typically 5% under the measured ones (in Carrier and Wei, arXiv:cond-mat/0403409), while its gaps are usually too narrow, and its spin splittings have had only one test against measurement (Sakano et al., arXiv:1205.3005)."}, "notes": ["The bands, and so the gap, were made self-consistent with spin–orbit coupling, with no atom moved.", "The remaining notes are on the crystal's structure and ground state.", "The ground state's two gaps alone don't show whether spin–orbit coupling has inverted the bands.", "r²SCAN puts Cu's and Ag's filled d levels too high, so such a compound's gap is typically 0.6 to 1.1 eV too narrow, and can close."], "caution": "Some of these results are doubtful; see the notes after them.", "values": {"r²SCAN_gap_without_the_coupling_eV": 0.29, "r²SCAN_gap_with_the_coupling_eV": 0.26, "valence_top_at": "Γ", "conduction_bottom_at": "Γ", "valence_split_off_energy_eV": 0.058, "valence_spin_splitting_meV": 1, "valence_spin_splitting_coefficient_α_eV_Å": 0.13, "conduction_spin_splitting_meV": 1, "conduction_spin_splitting_coefficient_α_eV_Å": 0.23}, "measured": ["The measured band gap is 1.38 eV, at an unstated temperature, by optical absorption, on a bulk crystal, taken here to be of the form with space group I-42m (Ichikawa et al., Journal of Advanced Science, 2000).", "A measured gap includes the effects of vibrations and of spin–orbit coupling, which usually narrow it, and an optical one is lower again by the exciton's binding. Where the gap is indirect, a value that isn't said to be direct or indirect may be the lowest direct gap.", "Measured: band gap 1.4 eV (tetragonal).", "Measured: band gap 1.41 eV.", "Measured: band gap 1.38 eV (tetragonal)."], "structure": {"cell": {"a": 5.583, "c": 10.879}, "sites": [["Cu", "4d", 0, 0.5, 0.25], ["Cd", "2a", 0, 0, 0], ["Sn", "2b", 0, 0, 0.5], ["S", "8i", 0.2415, 0.2415, 0.3603]], "relaxed_in": "r²SCAN", "starting_structure": "a calculated one from the Materials Project"}, "ground_state": {"method": "r²SCAN", "program": "dft", "energy_above_hull_meV_per_atom": 6, "magnetic_order": "none"}, "notes_on_the_results": {"notes": ["r²SCAN's gap with the coupling, 0.26 eV, is well under HSE06's with spin–orbit coupling, 1.06, which can make the spin splittings many times too large.", "Without the coupling, the valence edge at Γ has three levels within 21 meV. With it, the second pair of levels there lies 54 meV lower than the first, and the third 68 meV lower. That fits one threefold level which the crystal field has split, with a split-off energy of 58 meV, though the levels' orbitals weren't examined. The coupling has the reverse of its sign in p orbitals, so papers often give this energy a minus sign.", "Without the coupling, the conduction edge isn't a threefold level that lies clear of the other bands, so it gets no split-off energy.", "Spins at the valence edge: the band's two branches lie 1.2 meV apart. The edge lies 0.005 Å⁻¹ from Γ, where time reversal makes them meet, and under 1 meV higher than the band there. Near Γ they part by 2αk, with a linear coefficient α of 0.13 eV Å across [0 0 1] and next to nothing along it. The spins turn the opposite way to k as k goes round the point, in Dresselhaus's pattern. Their component along any one axis makes up at most 50% of their squared length, with each direction of k weighted by its splitting squared.", "Spins at the conduction edge: the band's two branches lie within 1 meV of each other. Near Γ they part by 2αk, with a linear coefficient α of 0.23 eV Å across [0 0 1] and next to nothing along it. The spins turn the opposite way to k as k goes round the point, in Dresselhaus's pattern. Their component along any one axis makes up at most 50% of their squared length, with each direction of k weighted by its splitting squared."]}, "run_times": {"this_property": ["r²SCAN+SOC single point with band energies (8 atoms, 5×5×5 k-mesh, with a search for the band edges): 54 s on 16 vCPUs (Intel Xeon)."]}}